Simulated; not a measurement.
{"formula": "As8Te3", "space_group": "R-3m", "property": "plasma frequency and Fermi velocity", "method": {"name": "r²SCAN+rVV10", "program": "The DFT code and BoltzTraP2 26.3.1", "known_error": "In our tests on 28 metals, its plasma frequencies missed the measured ones by 13% in the median and were mostly too high, most of all in the magnets Fe and FeSn, at 1.7 and 2.6 times the measured."}, "notes": ["BoltzTraP2 interpolated the bands from 564 irreducible k-points. The sums over the Fermi surface are at 300 K, without spin–orbit coupling. The plasma frequency is Drude's, unscreened. All electrons are taken to have one mean free path λ, which isn't calculated. Correlations that make electrons heavier are left out."], "caution": "Some of these results are doubtful; see the notes after them.", "values": {"plasma_frequency_eV": 1.47, "rms_fermi_velocity_1e5_m_per_s": 5.43, "resistivity_times_mean_free_path_1e-16_ohm_m2": 131, "lowest_plasma_frequency_eV": 1.26, "highest_plasma_frequency_eV": 1.56, "resistivity_times_mean_free_path_along_best_axis_1e-16_ohm_m2": 119, "resistivity_times_mean_free_path_along_worst_axis_1e-16_ohm_m2": 163}, "structure": {"cell": {"a": 3.888, "c": 61.646}, "sites": [["As", "6c", 0, 0, 0.1015], ["As", "6c", 0, 0, 0.1766], ["As", "6c", 0, 0, 0.3644], ["As", "6c", 0, 0, 0.455], ["Te", "3a", 0, 0, 0], ["Te", "6c", 0, 0, 0.2756]], "relaxed_in": "r²SCAN+rVV10", "starting_structure": "a calculated one from the Alexandria database"}, "ground_state": {"method": "r²SCAN+rVV10", "program": "dft", "energy_above_hull_meV_per_atom": 46, "magnetic_order": "none"}, "notes_on_the_results": {"notes": ["The plasma frequency is 1.56 eV in the ab plane and 1.26 along c, with a root mean square of 1.47. On their own k-mesh, these sums have 0.068 states per eV and atom at the Fermi level.", "The resistivity times λ is 119 × 10⁻¹⁶ Ω m² in the ab plane and 163 along c, with a harmonic mean of 131.", "In this method it has few carriers, whose number rests on a slight overlap of the bands, so these figures are only rough."]}, "run_times": {"this_property": ["r²SCAN+rVV10 single point with band energies, 7 runs (11 atoms, 200 k-points): from 12 s (bands at 40 k-points) to 29 s (bands at 564 k-points) on 16 vCPUs (AMD EPYC), summing to 2.4 min.", "BoltzTraP2, band interpolation and Boltzmann transport, 4 runs (11 atoms, 5 bands): from 2 s (40 irreducible k-points) to 5 s (564 irreducible k-points) on 4 vCPUs (Intel Xeon), summing to 13 s.", "Together these used 40 vCPU-minutes."]}}